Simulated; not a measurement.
{"formula": "LaPdPt2Ga2", "space_group": "Cmmm", "property": "optical response and colour of a metal", "method": {"name": "r²SCAN", "program": "dft", "known_error": "In our tests on 21 metals, its reflectance near 633 nm missed the measured one by 4 percentage points in the median, but by 19 to 28 in copper, TiN and AuAl₂, and in an earlier test by 38 in VN."}, "notes": ["The spectrum is that of independent particles, without local fields or spin–orbit coupling. The free electrons' damping isn't calculated, but taken as 0.1 eV. The transitions between bands are smeared by 0.1 eV, and their lifetimes, which would smooth peaks and dips, are left out.", "A reflectance is a flat surface's at normal incidence, and the colour is that of its mirror reflection in daylight. They and ε are means over polarisations. The film is free-standing and has that mean ε, and the sunlight is AM1.5G. The sphere is far smaller than the wavelength, and a value for a range is a mean over photon energy.", "r²SCAN misplaces the f levels of La, so the transitions from or to them are unreliable.", "The lowest plasmon is taken as the first energy at which ε₁ rises through zero with an ε₂ under 2, or under 5 if that zero is sharp. The strongest peak of energy loss can lie far higher. Over 8 eV ε₁ often grazes zero, so the plasmon can be many eV wide, and another zero could have counted. Its energy hasn't been tested against measurement."], "structure": {"cell": {"a": 5.626, "b": 9.774, "c": 3.994}, "sites": [["La", "2a", 0, 0, 0], ["Pd", "2c", 0.5, 0, 0.5], ["Pt", "4f", 0.25, 0.25, 0.5], ["Ga", "4i", 0, 0.3326, 0]], "relaxed_in": "r²SCAN", "starting_structure": "a calculated one from the Open Quantum Materials Database"}, "values": {"unscreened_plasma_energy_of_free_electrons_eV": 5.41, "least_unscreened_plasma_energy_over_polarisations_eV": 3.67, "polarisation_of_plasmon_and_onset": "along c", "lowest_plasmon_eV": 12.98, "interband_onset_eV": null, "reflectance_percent": {"450 nm": 44, "550 nm": 58, "633 nm": 58, "650 nm": 58}, "permittivity_at_633_nm": {"ε1": -2.7, "ε2": 13}, "interband_ε2": {"0.5 eV": 43, "0.75 eV": 36, "1 eV": 33, "1.25 eV": 21, "1.5 eV": 14, "2 eV": 12, "3 eV": 7.9, "5 eV": 10}, "plasmonic_quality_−ε1/ε2_at_633_nm": 0.21, "colour_CIELAB": {"L*": 80, "a*": -4, "b*": 12, "C*": 13}, "sunlight_absorbed_by_an_opaque_piece_percent": 40, "daylight_through_a_10_nm_film_percent": 35, "width_of_hyperbolic_range_eV": 0.0, "absorption_of_a_small_sphere_in_water_um2_per_um3": {"400 to 700 nm": 23, "700 to 1350 nm": 5.7}, "mean_interband_ε2_from_800_to_2500_nm": 29}, "ground_state": {"method": "r²SCAN", "program": "dft", "energy_above_hull_meV_per_atom": 40, "magnetic_order": "none"}, "notes_on_the_results": {"notes": ["The free electrons' plasma energy is 5.41 eV (3.7 along a, 3.8 along b and 7.8 along c). The plasmon is given for light polarised along c, where the crystal conducts best. That polarisation's ε₁ first rises through zero at 3.01 eV, but with an ε₂ of 4.9 that is too damped to count as a plasmon. With such a loss a zero counts only if its width is under a fifth of its energy, and this one's width is 0.87 eV. The lowest zero that is sharp, or has little loss, is the plasmon at 12.98 eV.", "Up to 8 eV, the mean ε₂ of the transitions between bands has a local peak of 11 at 4.8 eV. For light polarised along c, the ε₂ of the transitions between bands is already over 1 at 0.3 eV, the lowest energy that is looked at, so no onset is given. A clear window, in which it stays under 1 just above the plasmon, is looked for only where the plasmon lies under 5 eV.", "At 633 nm, by axis, ε is 4.9 + 15i along a, 2.3 + 15i along b and −15 + 7.6i along c. Depending on the polarisation, it reflects 45% along a, 47% along b and 81% along c, a contrast of 36 points.", "Between 0.5 and 5 eV, a small sphere of it in water absorbs with its most prominent peak at 2.76 eV, where its cross-section for each volume is 37 μm² per μm³ and ε is −2.8 + 4.6i for the polarisation that absorbs most. By 5 eV that cross-section has risen further, to 49. The sphere's plasmon needs ε₁ near −3.5 and a small ε₂.", "From 1.54 eV to 3.01 eV, ε₁ is negative for one polarisation and positive for another, and that is the widest of several such stretches. But to count as hyperbolic it has to be larger in size than ε₂ in both, and no such range is 0.05 eV wide. Within that stretch it comes nearest at 1.88 eV, where ε is 5.1 + 15i along a, 2.2 + 15i along b and −17 + 8.2i along c.", "The remaining notes are on the crystal's structure and ground state.", "The crystal lies 40 meV per atom above another structure of this formula, one from Alexandria in space group P-3m1."]}, "run_times": {"this_property": ["r²SCAN single point with independent-particle optics (6 atoms, 576 k-points, 288-point k-mesh for the optics, 108 bands, k·p interpolation between the k-points): 2.4 min on 4 vCPUs (Intel Xeon)."]}}